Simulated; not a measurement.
{"formula": "NaSi6", "space_group": "Cmcm", "property": "relaxed structure and formation energy", "method": {"name": "r²SCAN", "program": "dft", "known_error": "On alloys and other crystals with few anions or none in our tests, it missed measured formation enthalpies by 0.05 eV per atom and volumes by 1.5% on average. Its competing phases and elements may have used one too. Put on one zero, their energies agreed within 0.13 meV per atom in nine of ten, but about one magnetic run in fifty ended in another state."}, "notes": ["A learned potential took the relaxation's first steps, and DFT finished it. No distortion of lower symmetry was looked for, except any that an order of spins or orbitals brings, so the crystal may be unstable against one.", "The hull is built from a list of measured and predicted phases of these elements, in the same method. Most of those were relaxed by a learned potential and then loosely by DFT, which in a few left the potential's cell as it was.", "The states at the Fermi level are averaged over about 0.1 eV.", "A label such as Si1 counts that element's sites, in the structure's order.", "The formation energy is relative to bcc Na and diamond Si.", "Our list of phases has no other structure of this formula, so none was compared."], "structure": {"cell": {"a": 4.085, "b": 10.589, "c": 12.324}, "sites": [["Na", "4c", 0, 0.2126, 0.25], ["Si", "8f", 0, 0.067, 0.6541], ["Si", "8f", 0, 0.2557, 0.5493], ["Si", "8f", 0, 0.473, 0.5942]], "relaxed_in": "r²SCAN", "before_relaxation": {"source": "a calculated one from the Materials Project", "space_group": "Cmcm", "cell": {"a": 4.142, "b": 10.505, "c": 12.215}, "sites": [["Na", "4c", 0, 0.216, 0.25], ["Si", "8f", 0, 0.0652, 0.6531], ["Si", "8f", 0, 0.2552, 0.548], ["Si", "8f", 0, 0.4737, 0.5946]]}}, "values": {"formation_energy_eV_per_atom": 0.043, "energy_above_hull_meV_per_atom": 63, "cohesive_energy_eV_per_atom": 4.11, "band_gap_eV": 0.0, "states_at_fermi_level_per_eV_per_atom": 0.26, "unenhanced_sommerfeld_coefficient_mJ_per_K2_per_mol_of_atoms": 0.61, "density_g_per_cm3": 2.39, "volume_Å3_per_atom": 19.04, "magnetic_order": "none", "dimensions_of_bonding": 3, "is_polar": false, "nearest_neighbours_Å": {"Si–Si": 2.36, "Na–Si": 3.19}, "neighbours": {"Na": "14 Si at 3.19 to 3.42 Å [2 more Si at 3.72 Å]", "Si1": "4 Si (1 at 2.36, 1 at 2.38 and 2 at 2.39 Å) and 3 Na (1 at 3.19 and 2 at 3.32 Å)", "Si2": "4 Si (1 at 2.37 and 3 at 2.38 Å) and 2 Na at 3.23 Å [1 more Na at 3.72 Å]", "Si3": "4 Si (1 at 2.37 and 3 at 2.39 Å) and 2 Na at 3.42 Å [1 more Si at 3.37 Å]"}, "lowest_mixture_of_other_formulas": [{"formula": "Si", "share_of_atoms": 0.714}, {"formula": "NaSi", "space_group": "C2/c", "share_of_atoms": 0.286, "formation_energy_eV_per_atom": -0.069, "structure_is_from": "the Materials Project"}], "energy_above_that_mixture_meV_per_atom": 63}, "measured": ["The measured bulk modulus is 87 GPa, at room temperature, from compression, by x-ray diffraction, on a powder (Shiell and Strobel, 2020).", "Measured: density 2.395 g/cm³."], "notes_on_the_results": {"notes": ["No moments survive from a start with parallel spins."]}, "run_times": {"relaxation_and_ground_state": ["r²SCAN single point, 2 runs (14 atoms): 10 s (180 k-points, light settings) and 13 s (40 k-points, spin-polarised) on 4 vCPUs (AMD EPYC).", "r²SCAN single point, 2 runs (14 atoms): 7 s (324 k-points) and 8 s (180 k-points, spin-polarised, light settings) on 16 vCPUs (AMD EPYC).", "r²SCAN relaxation (14 atoms, 180 k-points, 8 steps): 13 s on 16 vCPUs (AMD EPYC).", "r²SCAN single point with band energies (14 atoms, 160 k-points, bands at 147 k-points): 9 s on 16 vCPUs (AMD EPYC).", "Together these used 11 vCPU-minutes."]}}